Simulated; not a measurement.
{"formula": "Rb2TcCl5F", "space_group": "I4mm", "property": "orbital make-up of the electronic states", "method": {"name": "r²SCAN+rVV10, with Löwdin's projections of the states", "program": "our DFT code", "known_error": "In our tests on 61 crystals, our DFT code and VASP agreed within 0.05 eV on a centre and 1 point on a share nine times in ten, but another choice of orbitals often changes a share by 10 to 60% of itself, and typically moves a centre by 0.1 eV, or by 0.3 for an early metal's d and 0.7 for a metal's p."}, "notes": ["Our DFT code projects the states on free atoms' orbitals, made orthogonal by Löwdin's method, and our own script averages over energy, so counts and shares are approximate.", "A shell's centre is the mean energy of the middle 80% of its filled states, over all its element's atoms, and its marks are the means around their 10% and 90% points. Its count includes its share of the bonds, so a formally empty shell has one too.", "What a shell has below the lowest energy that is counted, as in the 2s bands of N, O and F, is left out, so its count can be short.", "Energies are from the valence-band top, and states are counted down to −12 eV, or −17 for Rb 4p. A shell may have gaps between its marks, so its centre is a mean and needn't be a level. Weight in a distant band can pull a mark far out, and the centre too.", "The shares of the highest filled and the lowest empty state are means over any states that are degenerate with them. Those within 0.3 eV can differ, since a flatter band nearby can outweigh that state.", "The rest of the states lies in shells that aren't named, such as most elements' outer s, or in no orbital, as between the atoms. Most metals' empty p shells aren't projected on, so their neighbours' counts and shares take in part of that weight.", "These states are calculated without spin–orbit coupling, which would split Rb 4p.", "The remaining notes are on the crystal's structure and ground state.", "Without a U, the gap in r²SCAN+rVV10 of a compound with moments on an open d shell can be several times too narrow.", "r²SCAN+rVV10 can choose the wrong magnetic order, or give one to a crystal that really has none."], "structure": {"cell": {"a": 6.923, "c": 9.687}, "sites": [["Rb", "4b", 0, 0.5, 0], ["Tc", "2a", 0, 0, 0.2499], ["Cl", "2a", 0, 0, 0.0073], ["Cl", "8c", 0.2413, 0.2413, 0.2511], ["F", "2a", 0, 0, 0.4499]], "relaxed_in": "r²SCAN+rVV10", "starting_structure": "a calculated one from the Alexandria database"}, "values": {"filled_shells": {"Rb 4p": {"electrons_per_atom": 6.0, "centre_eV": -9.11, "lower_mark_eV": -9.2, "upper_mark_eV": -9.1}, "Tc 4d": {"electrons_per_atom": 5.0, "centre_eV": -2.9, "lower_mark_eV": -4.8, "upper_mark_eV": -0.2}, "Cl 3p": {"electrons_per_atom": 5.5, "centre_eV": -2.17, "lower_mark_eV": -4.0, "upper_mark_eV": -0.9}, "F 2p": {"electrons_per_atom": 5.6, "centre_eV": -3.65, "lower_mark_eV": -5.0, "upper_mark_eV": -1.8}}, "shares_within_0.3_eV_of_the_valence_band_top_percent": {"Tc 4d": 53, "Cl 3p": 37, "F 2p": 8, "the rest": 2}, "shares_within_0.3_eV_of_the_conduction_band_bottom_percent": {"Tc 4d": 78, "Cl 3p": 16, "F 2p": 3, "the rest": 3}, "shares_of_the_highest_filled_state_percent": {"Tc 4d": 51, "Cl 3p": 40, "F 2p": 8, "the rest": 1}, "shares_of_the_lowest_empty_state_percent": {"Tc 4d": 78, "Cl 3p": 18, "the rest": 4}}, "ground_state": {"method": "r²SCAN+rVV10", "program": "our DFT code", "energy_above_hull_meV_per_atom": 26, "magnetic_order": "antiferromagnetic"}, "notes_on_the_results": {"notes": ["The highest energy at which Rb 4p holds most of the states is −9.05 eV, and the next band begins 3.85 eV above that."]}, "run_times": {"this_property": ["Our DFT code, r²SCAN+rVV10 single point with density of states (18 atoms, 48 k-points, 384-point k-mesh for the density of states, spin-polarised): 72 s on 16 vCPUs (Intel Xeon)."]}}